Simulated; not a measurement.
{"formula": "Cd4Te3Se", "space_group": "P-43m", "property": "self-trapping of a carrier as a small polaron", "of": {"carrier": "hole"}, "method": {"name": "r²SCAN+rVV10 supercell at one k-point, searched from several distortions in PBEsol, with the carrier's self-interaction avoided by taking its energy from an orbital of the distorted, neutral cell and its forces from a run with a twentieth of it", "program": "VASP 6.6.1, with our DFT code for the permittivities", "known_error": "In 34 cases in oxides and halides, of which only three were free holes, it agreed with measurement on whether a carrier traps itself."}, "notes": ["The values leave out spin–orbit coupling.", "The remaining notes are on the crystal's structure and ground state.", "Without spin–orbit coupling, a narrow gap in r²SCAN+rVV10 of a compound of Sb, Te, Hg or Tl can be too wide as well as too narrow.", "With spin–orbit coupling a gap in r²SCAN+rVV10 is usually too narrow, so it needn't be nearer the real one than the gap without."], "caution": "Some of these results are doubtful; see the notes after them.", "values": {"trapping_energy_eV": 0.0}, "structure": {"cell": {"a": 6.414}, "sites": [["Cd", "4e", 0.2409, 0.2409, 0.2409], ["Te", "3c", 0, 0.5, 0.5], ["Se", "1a", 0, 0, 0]], "relaxed_in": "r²SCAN+rVV10", "starting_structure": "an ordered model of a disordered alloy, made by putting other elements into a structure from the Materials Project or the Crystallography Open Database and relaxing it with the learned potential PET-OMat"}, "ground_state": {"method": "r²SCAN+rVV10", "program": "our DFT code", "energy_above_hull_meV_per_atom": 11, "magnetic_order": "none"}, "notes_on_the_results": {"notes": ["The supercell has 48 atoms, and its images lie 11.1 Å apart. In that cell, at one mean-value k-point, away from Γ, VASP relaxed three starting distortions with PBEsol, in which none bound the hole, and then the likeliest of them with r²SCAN+rVV10. In r²SCAN+rVV10, at that k-point, the undistorted cell's highest filled orbital is 70% on Te, 19% on Cd and 11% on Se, counting only what lies within spheres about the atoms.", "No self-trapped hole was found. From the likeliest starting structure it spread too far to count as localised in both functionals, even when the forces that it exerts on the atoms were artificially increased. So the trapping energy is given as 0. A large polaron, wider than the cell, isn't ruled out.", "A starting distortion around a single atom was calculated for Te and Se, and for no other element. The valence-band top is mixed with Cd's 4d levels, which r²SCAN+rVV10 puts too high. That favours a free hole, so a hole that would trap itself may have been missed.", "Another form of this crystal is 3 meV per atom lower, so this one may be unstable to a distortion that this supercell can't hold."]}, "run_times": {"this_property": ["Our DFT code, r²SCAN single point, 2 runs (8 atoms): 7 s (32 k-points) and 11 s (128 k-points) on 4 vCPUs (AMD EPYC).", "Our DFT code, r²SCAN single point with band energies, 2 runs (8 atoms, 32 k-points): 4 s (bands at 2 k-points) and 7 s (bands at 19 k-points) on 4 vCPUs (AMD EPYC).", "Our DFT code, r²SCAN DFPT Γ-point phonons, permittivity and Born charges with their ground state (8 atoms, 5×5×5 k-mesh, 7×7×7 k-mesh for the density and further k-points of its own for the field's response): 68 s on 16 vCPUs (AMD EPYC).", "pydefect, finite-size charge corrections, 2 runs: 2 s each on 4 vCPUs (AMD EPYC)."]}}